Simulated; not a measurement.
{"material": "Pm-3m NdB₆(111) on Fm-3m TiC(100)", "family": "joints between two conductors", "design": {"substrate": "TiC", "film": "NdB6", "fit": 1}, "method": "One abrupt interface between two stoichiometric slabs in vacuum, at 0 K, with the film strained to the substrate. Indices are on the axes of each space group's standard setting. Each crystal was relaxed beforehand in r²SCAN+rVV10 in VASP. The learned potential PET-MAD ranked its faces and endings, and with D3 chose the arrangement, and but for magnetic metals and some other magnets set the film's thinning and inner displacements and each slab's far face, which DFT holds as they are. r²SCAN+rVV10 in our DFT code (PAW, 480 eV, dipole correction) relaxed up to 6 Å on each side of the interface, and the same atoms of each slab alone, for up to three pairs of endings. The values are those of the pair with the highest work of separation less the cost of its two cuts, which is the potential's less what the bare slabs gain in DFT.", "check_against_measurements": {"summary": "The works were compared with published values for 30 pairs. The 6 pairs of solid elements, whose values rest on estimated surface energies, were 0.27 J/m² off (root mean square), but the 24 of a metal on a carbide, nitride or boride, mostly measured as liquid drops and then raised by 28% (the median by which the solid metals' calculated surface energies exceed their liquids' measured surface tensions), were 1.3 J/m² too high on average, and their differences hardly beat predicting none (1.15 against 1.26 J/m²). The work functions of 41 faces, nearly all of elements, were 0.31 eV off, and 0.11 eV too low on average. Works between other compounds, and the distance, are unchecked. About a fifth of the library was added after this comparison: most of its magnets, ordered alloys and semimetals, every crystal of over 24 atoms, and those with Pr, Nd or a noble gas.", "properties": {"work of separation": {"bar": "missed, with an error in a change of 1.18 J/m², against a bar of 0.45 and 1.44 for predicting no change", "least_change_taken_as_resolved": "1.45 J/m²"}, "contact potential": {"bar": "missed, with an error in a change of 0.41 eV, against a bar of 0.30 and 0.82 for predicting no change", "least_change_taken_as_resolved": "0.45 eV"}}}, "warnings": ["The 4f electrons of Nd are held in the core, as for a trivalent atom, by pslibrary's PAW files with an added f projector that was set by agreement with VASP.", "Nothing tests how far the two crystals would react in time, or whether this interface could be grown. Other faces, endings or oxygen contents can give very different values."], "substrate": {"formula": "TiC", "space_group": "Fm-3m", "lattice_lengths_A": [4.326, 4.326, 4.326], "face": "(100)", "cells_in_the_ending": 1, "outer_planes_before_relaxing": "TiC, TiC at 2.2 Å", "on_the_relaxed_bare_face": "each element's outermost atom lies at a depth of 0.0 Å for C and 0.1 Å for Ti", "bare_work_function_eV": 4.61}, "film": {"formula": "NdB6", "space_group": "Pm-3m", "lattice_lengths_A": [4.124, 4.124, 4.124], "face": "(111)", "cells_in_the_ending": 1, "outer_planes_before_relaxing": "B₃, Nd at 0.5 Å, B₃ at 1.0 Å, B₃ at 2.4 Å", "on_the_relaxed_bare_face": "each element's outermost atom lies at a depth of 0.0 Å for B and 0.5 Å for Nd", "note": "The lattice lengths are the unstrained crystal's, and the bare levels the strained film's.", "bare_work_function_eV": 3.96}, "fit": "3 cells of NdB₆(111) on 10 of TiC(100), with [10-1] along [011], in 93.6 Å² and 225 atoms; the film is strained by +4.9% and +0.9% in the plane and −1.7% along its normal", "values": {"work_of_separation_J_per_m2": 1.85, "shortest_distance_across_A": 1.65, "contact_potential_eV": -0.64}, "standard_errors": {}, "definitions": {"work_of_separation_J_per_m2": "The energy to part the interface into two relaxed slabs, with the film still strained.", "shortest_distance_across_A": "The shortest distance between an atom of the substrate and one of the film.", "contact_potential_eV": "The film's work function less the substrate's, on the bare faces that join."}, "search": ["the learned potential PET-MAD, with D3's dispersion, relaxed 32 placings, and has a work of separation of 2.15 J/m² for this one", "TiC ends, before relaxing and in one cell of its face, in TiC, TiC at 2.2 Å", "NdB₆ ends, before relaxing and in one cell of its face, in B₃, Nd at 0.5 Å, B₃ at 1.0 Å, B₃ at 2.4 Å", "the potential has no spin, and was given La in place of Nd"], "other_endings": [], "bonding": "shortest distance across 1.65 Å (B–C, the film's atom first); contacts within 1.17 times their covalent radii and 0.7 Å of both atoms' shortest: B–C 6.4 per nm² at 1.65–1.71 Å, B–Ti 6.4 per nm² at 2.29–2.51 Å, Nd–C 3.2 per nm² at 2.53–2.66 Å, Nd–Ti 2.1 per nm² at 3.18 Å", "structure": {"cell_A": [[-6.118, 0.0, 0.0], [-3.059, -15.295, 0.0], [0.0, 0.0, 38.4]], "symbols": "Ti C Ti C Ti C Ti C Ti C Ti C Ti C Ti C Ti C Ti C Ti C Ti C Ti C Ti C Ti C Ti C Ti C Ti C Ti C Ti C Ti C Ti C Ti C Ti C Ti C Ti C Ti C Ti C Ti C Ti C Ti C Ti C Ti C Ti C Ti C Ti C Ti C Ti C Ti C Ti C Ti C Ti C Ti C Ti C Ti C Ti C Ti C Ti C Ti C Ti C Ti C Ti C Ti C Ti C Ti C Ti C Ti C Ti C Ti C Ti C B B B Nd B B B B B B Nd B B B B B B Nd B B B B B B Nd B B B B B B Nd B B B B B B Nd B B B B B B Nd B B B B B B Nd B B B B B B Nd B B B B B B Nd B B B B B B Nd B B B B B B Nd B B B B B B Nd B B B B B B Nd B B B B B B Nd B B B", "substrate_atoms": 120, "positions_from_the_learned_potential_A": [[-4.59, -10.71, 7.79], [-6.12, -12.24, 7.69], [-6.12, -12.23, 9.88], [-4.59, -10.71, 9.86], [-4.59, -10.7, 12.02], [-6.12, -12.24, 12.02], [-6.12, -12.24, 14.17], [-4.59, -10.71, 14.19], [-4.59, -10.71, 16.28], [-6.11, -12.24, 16.36], [-6.17, -12.23, 18.42], [-4.59, -10.85, 18.86], [-4.59, -7.65, 7.79], [-6.12, -9.18, 7.69], [-6.12, -9.17, 9.88], [-4.59, -7.65, 9.86], [-4.59, -7.64, 12.02], [-6.12, -9.18, 12.02], [-6.12, -9.16, 14.17], [-4.59, -7.64, 14.21], [-4.59, -7.66, 16.35], [-6.1, -9.18, 16.32], [-6.17, -9.2, 18.36], [-4.59, -7.82, 18.78], [-4.59, -4.59, 7.79], [-6.12, -6.12, 7.69], [-6.12, -6.12, 9.88], [-4.59, -4.59, 9.86], [-4.59, -4.59, 12.02], [-6.12, -6.12, 12.02], [-6.12, -6.11, 14.2], [-4.59, -4.6, 14.21], [-4.59, -4.59, 16.38], [-6.11, -6.12, 16.44], [-6.11, -6.1, 18.56], [-4.59, -4.58, 18.58], [-4.59, -1.53, 7.79], [-6.12, -3.06, 7.69], [-6.12, -3.06, 9.88], [-4.59, -1.53, 9.86], [-4.59, -1.53, 12.02], [-6.12, -3.06, 12.02], [-6.12, -3.08, 14.17], [-4.59, -1.54, 14.18], [-4.59, -1.52, 16.2], [-6.1, -3.04, 16.37], [-6.16, -2.99, 18.4], [-4.59, -1.49, 19.18], [-7.65, -10.71, 7.79], [-3.06, -12.24, 7.69], [-3.06, -12.23, 9.88], [-7.65, -10.71, 9.86], [-7.65, -10.7, 12.02], [-3.06, -12.24, 12.02], [-3.05, -12.24, 14.17], [-7.65, -10.71, 14.17], [-7.65, -10.71, 16.29], [-3.07, -12.24, 16.37], [-3.01, -12.23, 18.42], [-7.65, -10.72, 18.39], [-1.53, -7.65, 7.79], [-3.06, -9.18, 7.69], [-3.06, -9.17, 9.88], [-1.53, -7.65, 9.86], [-1.53, -7.64, 12.02], [-3.06, -9.18, 12.02], [-3.06, -9.16, 14.17], [-1.53, -7.64, 14.2], [-1.53, -7.62, 16.35], [-3.08, -9.18, 16.33], [-3.01, -9.2, 18.36], [-7.65, -7.71, 18.54], [-1.53, -4.59, 7.79], [-3.06, -6.12, 7.69], [-3.06, -6.12, 9.88], [-1.53, -4.59, 9.86], [-1.53, -4.59, 12.02], [-3.06, -6.12, 12.02], [-3.06, -6.11, 14.2], [-1.53, -4.6, 14.21], [-1.53, -4.59, 16.39], [-3.06, -6.12, 16.44], [-3.06, -6.1, 18.57], [-1.53, -4.48, 18.5], [-1.53, -1.53, 7.79], [-3.06, -3.06, 7.69], [-3.06, -3.06, 9.88], [-1.53, -1.53, 9.86], [-1.53, -1.53, 12.02], [-3.06, -3.06, 12.02], [-3.05, -3.08, 14.17], [-1.53, -1.54, 14.16], [-1.53, -1.51, 16.27], [-3.08, -3.04, 16.37], [-3.02, -2.98, 18.4], [-1.53, -1.5, 18.38], [-4.59, -13.76, 7.79], [-6.12, -15.29, 7.69], [-6.12, -15.29, 9.88], [-4.59, -13.77, 9.86], [-4.59, -13.76, 12.02], [-3.06, -0.0, 12.02], [-6.11, -15.28, 14.15], [-4.59, -13.76, 14.17], [-4.59, -13.75, 16.29], [-3.08, -0.0, 16.31], [-6.05, -15.27, 18.36], [-4.59, -13.79, 18.52], [-7.65, -13.76, 7.79], [-3.06, -15.29, 7.69], [-3.06, -15.29, 9.88], [-7.65, -13.77, 9.86], [-7.65, -13.76, 12.02], [-0.0, -0.0, 12.02], [-3.06, -15.28, 14.15], [-7.65, -13.76, 14.18], [-7.65, -13.79, 16.33], [-6.1, -0.0, 16.31], [-3.13, -15.27, 18.36], [-7.65, -13.83, 18.54], [-6.83, -7.99, 30.71], [-4.59, -4.29, 30.7], [-2.35, -7.99, 30.71], [-1.55, -5.11, 30.32], [-5.48, -7.29, 30.04], [-4.59, -5.79, 30.02], [-3.71, -7.29, 30.04], [-3.71, -6.3, 28.55], [-4.59, -7.81, 28.56], [-5.48, -6.3, 28.55], [-4.59, -3.44, 27.97], [-2.44, -5.64, 27.61], [-1.54, -4.1, 27.6], [-6.75, -5.63, 27.61], [-6.76, -4.62, 26.16], [-1.53, -6.14, 26.17], [-2.43, -4.62, 26.16], [-4.6, -6.84, 25.66], [-5.5, -3.92, 25.25], [-1.54, -7.55, 25.24], [-3.69, -3.93, 25.24], [-6.76, -8.06, 23.83], [-4.6, -4.48, 23.87], [-2.44, -8.06, 23.83], [-1.52, -5.14, 23.44], [-5.49, -7.39, 22.94], [-4.61, -5.86, 23.0], [-3.71, -7.38, 22.95], [-3.71, -6.3, 21.55], [-4.6, -7.81, 21.51], [-5.49, -6.31, 21.55], [-7.66, -8.41, 21.1], [-2.34, -5.68, 20.9], [-1.54, -4.31, 20.12], [-6.86, -5.69, 20.89], [-3.77, -2.89, 30.71], [-4.59, -14.49, 30.7], [-5.41, -2.89, 30.71], [-4.61, -0.01, 30.32], [-2.42, -2.19, 30.04], [-1.53, -0.69, 30.02], [-0.65, -2.19, 30.04], [-0.65, -1.21, 28.55], [-1.54, -2.71, 28.56], [-2.42, -1.2, 28.55], [-4.59, -13.64, 27.97], [-5.5, -0.54, 27.61], [-7.66, -14.3, 27.6], [-3.69, -0.54, 27.61], [-6.76, -14.82, 26.16], [-4.59, -1.04, 26.17], [-8.55, -14.82, 26.16], [-1.54, -1.75, 25.66], [-5.5, -14.14, 25.18], [-4.6, -2.4, 25.2], [-3.69, -14.14, 25.17], [-3.69, -2.96, 23.78], [-4.6, -14.69, 23.77], [-5.5, -2.96, 23.78], [-4.58, -0.08, 23.05], [-2.41, -2.36, 22.78], [-1.54, -0.81, 22.78], [-0.66, -2.36, 22.78], [-0.63, -1.3, 21.35], [-1.54, -2.82, 21.21], [-2.44, -1.3, 21.35], [-4.59, -3.64, 21.09], [-5.44, -0.72, 20.4], [-7.65, -14.3, 20.09], [-3.75, -0.72, 20.4], [-3.77, -13.09, 30.71], [-7.65, -9.39, 30.7], [-5.41, -13.09, 30.71], [-4.61, -10.21, 30.32], [-8.54, -12.39, 30.04], [-7.65, -10.89, 30.02], [-6.77, -12.39, 30.04], [-6.77, -11.4, 28.55], [-7.65, -12.91, 28.56], [-2.42, -11.4, 28.55], [-7.65, -8.54, 27.97], [-5.5, -10.73, 27.61], [-4.6, -9.2, 27.6], [-3.69, -10.73, 27.61], [-3.7, -9.72, 26.16], [-4.59, -11.24, 26.17], [-5.49, -9.72, 26.16], [-7.65, -11.94, 25.66], [-2.43, -9.09, 25.23], [-4.6, -12.61, 25.16], [-6.76, -9.09, 25.22], [-3.69, -13.14, 23.72], [-7.66, -9.58, 23.78], [-5.5, -13.14, 23.72], [-4.58, -10.28, 23.05], [-8.55, -12.44, 22.69], [-7.65, -10.92, 22.71], [-6.75, -12.44, 22.69], [-6.72, -11.37, 21.23], [-7.65, -12.92, 21.21], [-2.46, -11.37, 21.23], [-4.6, -13.79, 21.06], [-5.47, -10.51, 20.25], [-4.59, -8.85, 20.2], [-3.71, -10.51, 20.25]], "relaxed_positions_A": [[-4.59, -10.71, 7.79], [-6.12, -12.24, 7.69], [-6.12, -12.23, 9.88], [-4.59, -10.71, 9.86], [-4.59, -10.7, 12.02], [-6.12, -12.24, 12.02], [-6.13, -12.24, 14.16], [-4.59, -10.71, 14.2], [-4.59, -10.7, 16.25], [-6.1, -12.24, 16.37], [-6.16, -12.23, 18.41], [-4.59, -10.86, 18.89], [-4.59, -7.65, 7.79], [-6.12, -9.18, 7.69], [-6.12, -9.17, 9.88], [-4.59, -7.65, 9.86], [-4.59, -7.64, 12.02], [-6.12, -9.18, 12.02], [-6.12, -9.17, 14.17], [-4.59, -7.64, 14.21], [-4.59, -7.67, 16.34], [-6.1, -9.18, 16.34], [-6.16, -9.19, 18.39], [-4.59, -7.77, 18.72], [-4.59, -4.59, 7.79], [-6.12, -6.12, 7.69], [-6.12, -6.12, 9.88], [-4.59, -4.59, 9.86], [-4.59, -4.59, 12.02], [-6.12, -6.12, 12.02], [-6.12, -6.11, 14.19], [-4.59, -4.6, 14.21], [-4.59, -4.59, 16.37], [-6.12, -6.12, 16.43], [-6.11, -6.1, 18.54], [-4.59, -4.57, 18.59], [-4.59, -1.53, 7.79], [-6.12, -3.06, 7.69], [-6.12, -3.06, 9.88], [-4.59, -1.53, 9.86], [-4.59, -1.53, 12.02], [-6.12, -3.06, 12.02], [-6.13, -3.08, 14.17], [-4.59, -1.53, 14.19], [-4.59, -1.52, 16.2], [-6.1, -3.04, 16.37], [-6.16, -3.0, 18.4], [-4.59, -1.5, 19.22], [-7.65, -10.71, 7.79], [-3.06, -12.24, 7.69], [-3.06, -12.23, 9.88], [-7.65, -10.71, 9.86], [-7.65, -10.7, 12.02], [-3.06, -12.24, 12.02], [-3.05, -12.24, 14.16], [-7.65, -10.71, 14.18], [-7.65, -10.72, 16.3], [-3.08, -12.23, 16.37], [-3.02, -12.23, 18.41], [-7.65, -10.72, 18.41], [-1.53, -7.65, 7.79], [-3.06, -9.18, 7.69], [-3.06, -9.17, 9.88], [-1.53, -7.65, 9.86], [-1.53, -7.64, 12.02], [-3.06, -9.18, 12.02], [-3.06, -9.17, 14.17], [-1.53, -7.64, 14.2], [-1.53, -7.63, 16.34], [-3.08, -9.18, 16.34], [-3.02, -9.19, 18.39], [-7.65, -7.72, 18.56], [-1.53, -4.59, 7.79], [-3.06, -6.12, 7.69], [-3.06, -6.12, 9.88], [-1.53, -4.59, 9.86], [-1.53, -4.59, 12.02], [-3.06, -6.12, 12.02], [-3.06, -6.11, 14.19], [-1.53, -4.59, 14.21], [-1.53, -4.6, 16.38], [-3.06, -6.12, 16.43], [-3.07, -6.1, 18.54], [-1.53, -4.47, 18.52], [-1.53, -1.53, 7.79], [-3.06, -3.06, 7.69], [-3.06, -3.06, 9.88], [-1.53, -1.53, 9.86], [-1.53, -1.53, 12.02], [-3.06, -3.06, 12.02], [-3.05, -3.08, 14.17], [-1.53, -1.53, 14.16], [-1.53, -1.52, 16.28], [-3.08, -3.04, 16.37], [-3.02, -3.0, 18.4], [-1.53, -1.5, 18.38], [-4.59, -13.76, 7.79], [-6.12, -15.29, 7.69], [-6.12, -15.29, 9.88], [-4.59, -13.77, 9.86], [-4.59, -13.76, 12.02], [-3.06, -0.0, 12.02], [-6.11, -15.28, 14.15], [-4.59, -13.77, 14.18], [-4.59, -13.74, 16.28], [-3.08, 0.0, 16.32], [-6.06, -15.26, 18.4], [-4.59, -13.8, 18.57], [-7.65, -13.76, 7.79], [-3.06, -15.29, 7.69], [-3.06, -15.29, 9.88], [-7.65, -13.77, 9.86], [-7.65, -13.76, 12.02], [-0.0, -0.0, 12.02], [-3.07, -15.28, 14.15], [-7.65, -13.76, 14.18], [-7.65, -13.81, 16.32], [-6.1, 0.0, 16.32], [-3.12, -15.26, 18.4], [-7.65, -13.81, 18.54], [-6.83, -7.96, 30.65], [-4.59, -4.26, 30.64], [-2.35, -7.96, 30.65], [-1.55, -5.08, 30.26], [-5.47, -7.26, 29.98], [-4.59, -5.76, 29.96], [-3.71, -7.26, 29.98], [-3.71, -6.27, 28.49], [-4.59, -7.78, 28.5], [-5.48, -6.27, 28.49], [-4.59, -3.41, 27.91], [-2.44, -5.6, 27.55], [-1.54, -4.07, 27.54], [-6.75, -5.6, 27.55], [-6.75, -4.59, 26.1], [-1.53, -6.11, 26.11], [-2.43, -4.59, 26.1], [-4.59, -6.81, 25.6], [-5.49, -3.91, 25.22], [-1.53, -7.53, 25.22], [-3.69, -3.91, 25.22], [-6.76, -8.03, 23.79], [-4.59, -4.46, 23.84], [-2.42, -8.03, 23.79], [-1.53, -5.13, 23.45], [-5.48, -7.37, 22.94], [-4.59, -5.86, 22.98], [-3.7, -7.37, 22.93], [-3.71, -6.29, 21.53], [-4.59, -7.8, 21.49], [-5.47, -6.29, 21.53], [-7.65, -8.27, 21.13], [-2.32, -5.65, 20.9], [-1.53, -4.23, 20.16], [-6.85, -5.65, 20.9], [-3.77, -2.86, 30.65], [-4.59, -14.46, 30.64], [-5.41, -2.86, 30.65], [-4.61, 0.02, 30.26], [-2.42, -2.16, 29.98], [-1.53, -0.66, 29.96], [-0.65, -2.16, 29.98], [-0.65, -1.17, 28.49], [-1.53, -2.68, 28.5], [-2.42, -1.17, 28.49], [-4.59, -13.61, 27.91], [-5.5, -0.5, 27.55], [-7.65, -14.26, 27.54], [-3.69, -0.5, 27.55], [-6.75, -14.79, 26.1], [-4.59, -1.01, 26.11], [-8.55, -14.79, 26.1], [-1.53, -1.71, 25.6], [-5.5, -14.12, 25.17], [-4.59, -2.39, 25.18], [-3.69, -14.12, 25.17], [-3.69, -2.94, 23.75], [-4.59, -14.68, 23.76], [-5.49, -2.94, 23.75], [-4.59, -0.15, 23.23], [-2.41, -2.35, 22.79], [-1.53, -0.78, 22.8], [-0.65, -2.35, 22.79], [-0.62, -1.27, 21.37], [-1.53, -2.77, 21.2], [-2.44, -1.27, 21.37], [-4.59, -3.65, 21.09], [-5.43, -0.67, 20.45], [-7.65, -14.32, 20.13], [-3.75, -0.67, 20.45], [-3.77, -13.05, 30.65], [-7.64, -9.36, 30.64], [-5.41, -13.06, 30.65], [-4.61, -10.18, 30.26], [-8.53, -12.35, 29.98], [-7.65, -10.85, 29.96], [-6.76, -12.36, 29.98], [-6.76, -11.37, 28.49], [-7.65, -12.87, 28.5], [-2.42, -11.37, 28.49], [-7.65, -8.51, 27.91], [-5.5, -10.7, 27.55], [-4.59, -9.17, 27.54], [-3.69, -10.7, 27.55], [-3.69, -9.69, 26.1], [-4.59, -11.21, 26.11], [-5.49, -9.69, 26.1], [-7.65, -11.91, 25.6], [-2.43, -9.06, 25.2], [-4.59, -12.59, 25.15], [-6.76, -9.06, 25.2], [-3.68, -13.12, 23.7], [-7.65, -9.57, 23.75], [-5.5, -13.12, 23.7], [-4.59, -10.25, 23.21], [-8.55, -12.45, 22.71], [-7.65, -10.9, 22.7], [-6.75, -12.45, 22.71], [-6.72, -11.39, 21.24], [-7.65, -12.94, 21.22], [-2.46, -11.39, 21.24], [-4.59, -13.75, 21.1], [-5.48, -10.52, 20.29], [-4.59, -8.92, 20.26], [-3.7, -10.52, 20.29]], "largest_force_eV_per_A": 0.031}, "run_times": ["structure search with the learned potential PET-MAD and D3 (225 atoms): 512 s on 16 vCPUs (AMD EPYC).", "r²SCAN+rVV10 relaxation of a slab in our DFT code, 3 runs (105 to 225 atoms): 140 to 1,030 s each on 16 vCPUs (AMD EPYC, Intel Xeon).", "r²SCAN+rVV10 single point of a slab in our DFT code, 3 runs (105 to 225 atoms): 57 to 449 s each on 16 vCPUs (AMD EPYC, Intel Xeon)."]}